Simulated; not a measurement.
{"formula": "YAsO4", "space_group": "I4_1/amd", "property": "relaxed structure and ground state", "method": {"name": "r²SCANh", "program": "dft", "in_general": "The crystal is relaxed with density functional theory in a plane-wave PAW code, using r²SCANh, a hybrid of r²SCAN with a tenth of exact exchange, with spin. DFT starts from a learned potential's guess (PET-MAD or PET-OMat) where that lies near the starting structure, and from the starting structure too where the guess goes far. A few collinear magnetic orders are tried wherever a moment survives, and the relaxation keeps the starting symmetry unless such an order lowers it. All this is at 0 K, for perfectly ordered crystals, without zero-point energy, spin–orbit coupling, a Hubbard U or long-range dispersion forces. Here r²SCAN relaxes each crystal first and searches its magnetic orders. r²SCANh then relaxes it again on a coarser k-mesh, and its energy is corrected to the usual mesh by the change that r²SCAN shows between the two. That leaves an error of about 2 meV per atom in an insulator, and up to 20 in a metal. Where both functionals give a crystal no moments and a gap of over 0.15 eV, and r²SCAN shows that the coarser mesh displaces its structure, that is corrected in the same way."}, "structure": {"origin_choice": 2, "cell": {"a": 7.052, "c": 6.281}, "sites": [["Y", "4a", 0, 0.75, 0.125], ["As", "4b", 0, 0.25, 0.375], ["O", "16h", 0, 0.0688, 0.2014]], "relaxed_in": "r²SCANh", "starting_structure": "a calculated one from the Materials Project", "before_relaxation": {"space_group": "I4_1/amd", "origin_choice": 2, "cell": {"a": 7.068, "c": 6.311}, "sites": [["Y", "4a", 0, 0.75, 0.125], ["As", "4b", 0, 0.25, 0.375], ["O", "16h", 0, 0.0682, 0.2]]}}, "values": {"volume_Å3_per_atom": 13.02, "density_g_per_cm3": 4.84, "formation_energy_eV_per_atom": -2.642, "band_gap_eV": 5.94, "least_direct_gap_eV": 5.94, "magnetic_order": "none"}, "notes_on_the_results": {"notes": ["Relaxed YAsO₄: space group I4_1/amd, 12 atoms in the primitive cell, 13.02 Å³ per atom, 4.84 g/cm³", "Neighbours: Y has 8 O (4 at 2.30 and 4 at 2.42 Å). As has 4 O at 1.68 Å [AsO₄ tetrahedron, angles 99 to 115°]. O has 1 As at 1.68 Å and 2 Y at 2.30 and 2.42 Å. The shortest Y–Y distance is 3.86 Å.", "Formation energy: −2.642 eV per atom, from hcp Y (space group P6_3/mmc, ferromagnetic in the lowest state that our search found in r²SCANh, unlike the real metal; the moments lower it by about 75 meV per atom), grey As (space group R-3m) and O₂ molecules.", "Magnetism: no moments.", "r²SCAN had relaxed the crystal to 13.10 Å³ per atom.", "Band gap (r²SCANh): 5.94 eV, direct, at Γ. On this structure r²SCAN's gap is 4.98 eV, and direct."]}, "run_times": {"this_calculation": ["r²SCAN single point, 4 runs (12 atoms): from 3 s (3×3×3 k-mesh) to 9 s (256 k-points) on 4 vCPUs, summing to 26 s.", "r²SCAN relaxation (12 atoms, 4×4×4 k-mesh, 4 steps): 5 s on 4 vCPUs (Intel Xeon 6975P-C).", "r²SCANh relaxation (12 atoms, 3×3×3 k-mesh, 5 steps): 12 s on 16 vCPUs (AMD EPYC).", "r²SCAN single point with band energies, 3 runs (12 atoms, 4×4×4 k-mesh): from 4 s (bands at 9 k-points) to 6 s (bands at 60 k-points) on 4 vCPUs (AMD EPYC), summing to 14 s.", "r²SCANh single point with band energies (12 atoms, 32 k-points, bands at 2 k-points): 14 s on 16 vCPUs (AMD EPYC).", "Together these used 9.9 vCPU-minutes."]}}